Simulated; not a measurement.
{"formula": "AuZnSb2", "space_group": "Cm", "property": "optical response and colour of a metal", "method": {"name": "r²SCAN", "program": "dft", "known_error": "In our tests on 21 metals, its reflectance near 633 nm missed the measured one by 4 percentage points in the median, but by 19 to 28 in copper, TiN and AuAl₂, and in an earlier test by 38 in VN."}, "notes": ["The spectrum is that of independent particles, without local fields or spin–orbit coupling. The free electrons' damping isn't calculated, but taken as 0.1 eV. The transitions between bands are smeared by 0.1 eV, and their lifetimes, which would smooth peaks and dips, are left out.", "r²SCAN puts the filled d bands of Au too high, so any transitions from them begin too low, in a true metal by some tenths of an eV.", "The lowest plasmon is taken as the first energy at which ε₁ rises through zero with an ε₂ under 2, or under 5 if that zero is sharp. The strongest peak of energy loss can lie far higher. Over 8 eV ε₁ often grazes zero, so the plasmon can be many eV wide, and another zero could have counted. Its energy hasn't been tested against measurement."], "values": {"unscreened_plasma_energy_of_free_electrons_eV": 5.43, "least_unscreened_plasma_energy_over_polarisations_eV": 3.76, "polarisation_of_plasmon_and_onset": "in the direction in which the crystal conducts best", "lowest_plasmon_eV": 13.77, "interband_onset_eV": null, "reflectance_percent": {"450 nm": 60, "550 nm": 60, "633 nm": 62, "650 nm": 61}, "permittivity_at_633_nm": {"ε1": -8.1, "ε2": 21}, "interband_ε2": {"0.5 eV": 60, "0.75 eV": 51, "1 eV": 40, "1.25 eV": 29, "1.5 eV": 30, "2 eV": 20, "3 eV": 17, "5 eV": 6.3}, "plasmonic_quality_−ε1/ε2_at_633_nm": 0.39, "colour_CIELAB": {"L*": 82, "a*": 0, "b*": 0, "C*": 1}, "sunlight_absorbed_by_an_opaque_piece_percent": 37, "daylight_through_a_10_nm_film_percent": 19, "width_of_hyperbolic_range_eV": 0.0, "absorption_of_a_small_sphere_in_water_um2_per_um3": {"400 to 700 nm": 9.8, "700 to 1350 nm": 4.3}, "mean_interband_ε2_from_800_to_2500_nm": 41}, "structure": {"cell": {"a": 8.111, "b": 3.959, "c": 6.284, "beta": 112.01}, "sites": [["Au", "2a", 0, 0, 0], ["Zn", "2a", 0.2362, 0, 0.8128], ["Sb", "2a", 0.4544, 0, 0.5937], ["Sb", "2a", 0.7714, 0, 0.2234]], "relaxed_in": "r²SCAN", "starting_structure": "a calculated one from the Alexandria database"}, "ground_state": {"method": "r²SCAN", "program": "dft", "energy_above_hull_meV_per_atom": 116, "magnetic_order": "none"}, "notes_on_the_results": {"notes": ["A reflectance is a flat surface's at normal incidence, and the colour is that of its mirror reflection in daylight. They and ε are means over polarisations. The film is free-standing, and the sunlight is AM1.5G. The sphere is far smaller than the wavelength, and a value for a range is a mean over photon energy.", "The crystal is so anisotropic that the film is calculated from the whole tensor of ε, and not from its mean. The film's value is the daylight that passes through flat grains which are much wider than the wavelength, averaged over all their orientations, for unpolarised light that falls face on. A single crystal 10 nm thick would pass 14 to 24%, depending on its orientation. A film whose grains are far smaller than its thickness would pass 20%, by Bruggeman's effective medium. We haven't tested either model of the grains against a measured film, and grains of a size between them can give a value outside both.", "The free electrons' plasma energy is 5.43 eV (6.8 along b, 5.3 at 36° from c and 3.8 at 14° from a). The plasmon is given for light polarised in the direction in which the crystal conducts best. With the transitions between bands, the lowest plasmon lies at 13.77 eV, where that polarisation's ε₁ rises through zero and ε₂, with the free electrons' part, is 0.81.", "For light polarised in the direction in which the crystal conducts best, the ε₂ of the transitions between bands is already over 1 at 0.3 eV, the lowest energy that is looked at, so no onset is given. A clear window, in which it stays under 1 just above the plasmon, is looked for only where the plasmon lies under 5 eV.", "At 633 nm, by axis, ε is −22 + 30i at 41° from c, −16 + 24i along b and 14 + 9.3i at 19° from a. Depending on the polarisation, the reflectance runs from 39 to 75%, a contrast of 36 points.", "The absorption of a small sphere of it in water has no strong, clear peak between 0.5 and 5 eV, but rises to 91 μm² per μm³ by 5 eV. The sphere's plasmon needs ε₁ near −3.5 and a small ε₂.", "From 0.99 eV to 3.46 eV, ε₁ is negative for one polarisation and positive for another. But to count as hyperbolic it has to be larger in size than ε₂ in both, and no such range is 0.05 eV wide. Within that stretch it comes nearest at 2.04 eV, where ε is −20 + 26i at 41° from c and 14 + 10i at 19° from a."]}, "run_times": {"this_property": ["r²SCAN single point with independent-particle optics (4 atoms, 756 k-points, 58 bands, k·p interpolation between the k-points): 2.2 min on 4 vCPUs (Intel Xeon)."]}}